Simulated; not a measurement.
{"formula": "NbPd2Se3", "space_group": "P2_1/m", "property": "one free layer's structure and bands, and the energy to peel it off the crystal", "method": {"name": "r²SCAN+rVV10", "program": "dft", "known_error": "In our tests its exfoliation energies lay within the wide scatter of measurements for three crystals and 35% under the one measurement for a fourth, and of gapless layers only graphene has been compared, whose work function it put 0.3 eV too low."}, "notes": ["The layer's values leave out spin–orbit coupling.", "The shortest contact between the crystal's layers is Se–Se.", "The layer was relaxed with about 14 Å of vacuum between its images, keeping its symmetry, and wasn't tested for distortions or unstable vibrations. Its cell is converged to about 0.3% by its stress, with any steps made between relaxations in fixed cells.", "The space group and the ground state are the bulk crystal's, as are the sizes of the errors in the later notes, though their warnings about the method hold for the layer too."], "values": {"exfoliation_energy_meV_per_Å2": 24.9, "exfoliation_energy_meV_per_atom": 84, "layer_band_gap_eV": 0.0, "layer_states_at_fermi_level_per_eV_per_atom": 0.38, "layer_work_function_eV": 5.32, "layer_magnetic_order": "none", "layer_thickness_between_outermost_nuclei_Å": 3.73, "layer_strain_when_freed_percent": {"least": -0.6, "greatest": -0.1}, "layer_spacing_in_the_crystal_Å": 6.2, "shortest_contact_between_layers_Å": 3.38}, "structure": {"free_layer": {"layer_group_in_its_standard_setting": "p2_1/m11", "cell": {"a": 3.579, "b": 11.235, "gamma": 90.0}, "columns": ["element", "x", "y", "height_Å"], "atoms": [["Pd", 0.75, 0.972, -0.958], ["Pd", 0.75, 0.5937, -0.006], ["Pd", 0.25, 0.4063, 0.006], ["Pd", 0.25, 0.028, 0.958], ["Nb", 0.75, 0.2059, -0.164], ["Nb", 0.25, 0.7941, 0.164], ["Se", 0.25, 0.1123, -1.865], ["Se", 0.75, 0.7577, -1.743], ["Se", 0.75, 0.39, -1.639], ["Se", 0.25, 0.61, 1.639], ["Se", 0.25, 0.2423, 1.743], ["Se", 0.75, 0.8877, 1.865]], "relaxed_in": "r²SCAN+rVV10"}, "bulk_crystal": {"cell": {"a": 7.135, "b": 3.602, "c": 9.903, "beta": 99.15}, "sites": [["Pd", "2e", 0.0814, 0.25, 0.4241], ["Pd", "2e", 0.6131, 0.25, 0.0866], ["Nb", "2e", 0.2118, 0.25, 0.7057], ["Se", "2e", 0.5582, 0.25, 0.8136], ["Se", "2e", 0.69, 0.25, 0.4705], ["Se", "2e", 0.9689, 0.25, 0.167]], "relaxed_in": "r²SCAN+rVV10", "starting_structure": "a calculated one from the Alexandria database"}}, "ground_state": {"method": "r²SCAN+rVV10", "program": "dft", "energy_above_hull_meV_per_atom": 94, "magnetic_order": "none"}, "run_times": {"this_property": ["r²SCAN+rVV10 single point, 13 runs (12 atoms): from 15 s (75 k-points, cell with vacuum) to 1.8 min (825 k-points) on 16 vCPUs (Intel Xeon), summing to 12 min.", "r²SCAN+rVV10 relaxation in a fixed cell, 4 runs (12 atoms, 75 k-points, cell with vacuum): from 18 s to 37 s (both of those: 6 steps) on 16 vCPUs (Intel Xeon), summing to 1.8 min.", "r²SCAN+rVV10 single point with band energies (12 atoms, 80 k-points, bands at 118 k-points, cell with vacuum): 19 s on 16 vCPUs (Intel Xeon).", "Together these used 3.7 vCPU-hours."]}}